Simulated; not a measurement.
{"formula": "C5NCl5", "space_group": "Pc", "property": "band gap", "method": {"name": "HSE06, without phonons or spin–orbit coupling, but for the values that name the coupling", "program": "dft", "known_error": "In our tests on crystals of molecules or rare-gas atoms, HSE06's gap was 2 to 4.6 eV narrower than our G₀W₀'s and 3.8 narrower than one measured band gap, though 0.3 above one edge of absorption."}, "notes": ["Coordinates of k are in the reciprocal axes of the conventional cell."], "values": {"band_gap_eV": 4.34, "gap_type": "direct", "valence_top_at": "zone-boundary point k = (0.5, 0, 0)", "conduction_bottom_at": "zone-boundary point k = (0.5, 0, 0)", "least_direct_gap_eV": 4.34, "band_gap_with_spin_orbit_eV": 4.34}, "structure": {"cell": {"a": 5.261, "b": 5.15, "c": 14.714, "beta": 99.2}, "sites": [["C", "2a", 0, 0.0516, 0], ["C", "2a", -0.0058, 0.2157, 0.9238], ["C", "2a", 0.1965, 0.0798, 0.0756], ["C", "2a", 0.1899, 0.4004, 0.9275], ["C", "2a", 0.3797, 0.2734, 0.0707], ["N", "2a", 0.3745, 0.4267, 0.9988], ["Cl", "2a", 0.2091, 0.1177, 0.6694], ["Cl", "2a", 0.1973, 0.3892, 0.3367], ["Cl", "2a", 0.6279, 0.3194, 0.1606], ["Cl", "2a", 0.7698, 0.1804, 0.5003], ["Cl", "2a", 0.7567, 0.1893, 0.831]], "relaxed_in": "r²SCAN+rVV10", "starting_structure": "a calculated one from the Materials Cloud three-dimensional crystals database, as copied in the data set Massive Atomic Diversity"}, "ground_state": {"method": "r²SCAN+rVV10", "program": "dft", "energy_above_hull_meV_per_atom": 77, "band_gap_eV": 3.54, "magnetic_order": "none"}, "notes_on_the_results": {"notes": ["Spin–orbit coupling doesn't change the gap in r²SCAN on this structure, and so is taken not to change HSE06's."]}, "run_times": {"this_property": ["HSE06 single point with band energies (22 atoms, 12 k-points, bands at 9 k-points): 44 s on 16 vCPUs (Intel Xeon).", "r²SCAN single point (22 atoms, 30 k-points): 19 s on 4 vCPUs (Intel Xeon).", "r²SCAN single point (22 atoms, 100 k-points): 17 s on 16 vCPUs (Intel Xeon).", "r²SCAN single point with band energies (22 atoms, 30 k-points, bands at 83 k-points): 29 s on 16 vCPUs (Intel Xeon).", "r²SCAN single point with band energies (22 atoms, 30 k-points, bands at 11 k-points): 29 s on 4 vCPUs (Intel Xeon).", "r²SCAN+SOC single point with band energies (22 atoms, 30 k-points, with a search for the band edges over many further k-points): 3.9 min on 16 vCPUs (Intel Xeon).", "Together these used 90 vCPU-minutes.", "Of these, the runs added for a study of the band edges with spin–orbit coupling (methods run: r²SCAN, r²SCAN+SOC) used 78 vCPU-minutes.", "A calculation may also rest on runs that weren't added for it."]}}